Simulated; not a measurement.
{"formula": "CuScSnS3", "space_group": "P2_1/m", "property": "elastic stiffness", "method": {"name": "r²SCAN, from the stresses under strains of about 1% with the atoms relaxed, at 0 K", "program": "dft", "known_error": "In our tests of r²SCAN on semiconductors and insulators without moments, the bulk modulus was typically 6% from the measured one (167 crystals), and the shear modulus 4%, mostly too high (57)."}, "notes": ["The constants are the independent ones, in Voigt's notation, with x along a and y in the plane of a and b.", "The first three moduli are a polycrystal's, as Hill's means of Reuss's and Voigt's bounds, and they give the sound speeds and the Debye temperature. The hydrostatic bulk modulus is a single crystal's, in the limit of zero pressure. The minimum conductivity is Cahill's estimate of what vibrations alone would carry in the same solid fully disordered, at high temperature, and isn't the crystal's.", "An elastically stable crystal can still have unstable vibrations.", "The values leave out spin–orbit coupling.", "The remaining notes are on the crystal's structure and ground state.", "r²SCAN puts Cu's and Ag's filled d levels too high, so such a compound's gap is typically 0.6 to 1.1 eV too narrow, and can close."], "structure": {"cell": {"a": 3.849, "b": 9.764, "c": 6.662, "beta": 105.82}, "sites": [["Cu", "2e", 0.4496, 0.25, 0.9434], ["Sc", "2a", 0, 0, 0], ["Sn", "2e", 0.5986, 0.25, 0.5056], ["S", "2e", 0.0596, 0.25, 0.1491], ["S", "4f", 0.3795, 0.0578, 0.7375]], "relaxed_in": "r²SCAN", "starting_structure": "a calculated one from the Alexandria database"}, "values": {"bulk_modulus_GPa": 49.4, "shear_modulus_GPa": 26.9, "young_modulus_GPa": 68.3, "poisson_ratio": 0.27, "elastically_stable": true, "elastic_constants_GPa": {"C11": 100, "C12": 18.8, "C13": 30.4, "C22": 109, "C23": 28.2, "C33": 83.8, "C44": 10.4, "C55": 35.8, "C66": 34.0, "C15": -6.2, "C25": -0.9, "C35": -6.3, "C46": 2.2}, "density_g_per_cm3": 4.46, "hydrostatic_bulk_modulus_GPa": 49.0, "bulk_modulus_bounds_GPa": [49.0, 49.8], "shear_modulus_bounds_GPa": [23.4, 30.4], "universal_anisotropy_index": 1.5, "bulk_over_shear_modulus": 1.83, "young_moduli_along_x_y_z_GPa": [88.1, 98.5, 69.2], "linear_compressibilities_along_x_y_z_per_TPa": [6.67, 6.07, 7.67], "longitudinal_sound_speed_km_per_s": 4.37, "transverse_sound_speed_km_per_s": 2.46, "mean_sound_speed_km_per_s": 2.73, "debye_temperature_K": 299, "minimum_lattice_thermal_conductivity_W_per_m_K": 0.7}, "ground_state": {"method": "r²SCAN", "program": "dft", "energy_above_hull_meV_per_atom": 39, "magnetic_order": "none"}, "run_times": {"this_property": ["r²SCAN relaxation in a fixed cell for the elastic constants, 9 runs (12 atoms, 84 k-points): from 7 s (3 steps) to 32 s (5 steps) on 16 vCPUs, summing to 2.2 min."]}}